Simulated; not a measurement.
{"material": "amorphous Sr₀.₅Ta₀.₅O₁.₀₇N₀.₄₆ on 4H-SiC", "family": "amorphous insulators on GaN and silicon carbide", "design": {"channel": "4H-SiC", "host": "Ta", "guest": "Sr", "share": 0.5, "nitrogen": 0.3}, "what": "one cell of amorphous Sr₀.₅Ta₀.₅O₁.₀₇N₀.₄₆", "formula": "Sr20Ta20N18O43", "method": "Quenched from the melt with the learned potential PET-MAD, which also gave the vibrations, and relaxed with its cell in r²SCAN (our DFT code). The gap with vibrations is from one snapshot, so its difference from the gap at rest is noisy. A gap is at Γ. It passes over one filled level for every 20 anions, and up to as many empty ones that are spread over fewer than ten atoms. The optical permittivity is from r²SCAN in VASP.", "check_against_measurements": {"summary": "Barriers for holes were compared with 18 photoemission values from three groups, mostly of simple oxides on GaN. A change of insulator within one group's values was 0.63 eV off, against 1.03 eV for predicting no change, but among the metal oxides alone it was hardly better than predicting no change. Barriers for electrons failed the same check (1.6 eV off, no better than no change), and oxynitrides, the interface's own dipole and the other properties are unchecked.", "properties": {"barrier for holes": {"bar": "missed, with an error in a change of 0.63 eV, where 0.5 was allowed and predicting no change gives 1.03", "least_change_taken_as_resolved": "0.65 eV"}}, "failed": {"barrier for electrons": "an error in a change of 1.63 eV, against a bar of 0.50 and 1.60 for predicting no change"}}, "known_limit": "Against 12 measured cases on GaN and SiC, ten of this method's conduction edges were within about 0.8 eV, as often high as low. MgO's was about 3 eV too low, and that of an oxide of Al and Ti 1.5 eV too high. So a change in the barrier for electrons between insulators was no better than predicting none.", "caveats": ["By our own rule, a cell is partly crystallised if its cations' strongest Bragg peak is over half a perfect crystal's. Glassy ones have 0.15 to 0.4 of it, and some lie between.", "The hybrid's gaps of these glasses can miss those of real films by about 2 eV either way. Silica's is 9.9 eV against a measured 8.9 (Afanas'ev and Stesmans, 2000), and MgO's barriers on GaN are 2.3 eV for holes and 0.1 for electrons, against a measured 1.2 and 2.8 (Supardan and colleagues, 2019)."], "quench_ps": 13.8, "partly_crystallised": false, "density_g_cm3": 6.04, "optical_permittivity_zz": 3.817, "gap_ev": {"r2scan": 2.943, "hse06": 3.776, "dielectric_dependent_pbe0": 4.624, "dielectric_dependent_pbe0_with_vibrations": 4.596}, "cations": {"Sr": {"anions_around": 6.05, "median_bond_angstrom": 2.575}, "Ta": {"anions_around": 4.7, "median_bond_angstrom": 1.927}}, "largest_force_left_ev_angstrom": 0.033, "structure_from_learned_potential": {"lattice_angstrom": [[12.013, 0.0, 0.0], [0.0, 12.013, 0.0], [0.0, 0.0, 12.013]], "sites_fractional": [["Sr", 0.9159, 0.6717, 0.4505], ["Sr", 0.4724, 0.936, 0.158], ["O", 0.3537, 0.0557, 0.0409], ["Ta", 0.7185, 0.0877, 0.1184], ["Ta", 0.2589, 0.685, 0.1724], ["N", 0.197, 0.7773, 0.2813], ["O", 0.805, 0.3456, 0.7056], ["Ta", 0.2387, 0.749, 0.4386], ["O", 0.4011, 0.0596, 0.3288], ["O", 0.572, 0.6697, 0.6579], ["Sr", 0.6804, 0.7625, 0.9937], ["N", 0.1094, 0.0777, 0.7222], ["O", 0.1682, 0.3502, 0.7835], ["Ta", 0.7185, 0.6264, 0.661], ["Ta", 0.1265, 0.9494, 0.8142], ["Sr", 0.8899, 0.795, 0.8135], ["Ta", 0.7502, 0.3714, 0.562], ["Ta", 0.1876, 0.2247, 0.703], ["O", 0.997, 0.5101, 0.5681], ["N", 0.1052, 0.7346, 0.5114], ["Sr", 0.9493, 0.1566, 0.3064], ["O", 0.6908, 0.8648, 0.8128], ["O", 0.8191, 0.7415, 0.6324], ["O", 0.0675, 0.8367, 0.7299], ["N", 0.5084, 0.3401, 0.8702], ["Ta", 0.0705, 0.2424, 0.0757], ["O", 0.1795, 0.5396, 0.2146], ["N", 0.3007, 0.635, 0.806], ["Sr", 0.1248, 0.6203, 0.6911], ["O", 0.8653, 0.0004, 0.8259], ["Ta", 0.0152, 0.6486, 0.001], ["Ta", 0.9141, 0.0717, 0.9609], ["N", 0.1005, 0.3831, 0.3713], ["Sr", 0.0569, 0.906, 0.1591], ["Ta", 0.4311, 0.9345, 0.4467], ["O", 0.7138, 0.377, 0.0205], ["O", 0.6724, 0.9808, 0.2359], ["O", 0.9219, 0.5303, 0.307], ["N", 0.2941, 0.8883, 0.5078], ["Ta", 0.3626, 0.0428, 0.889], ["Ta", 0.667, 0.0123, 0.8583], ["O", 0.596, 0.5954, 0.0421], ["O", 0.4487, 0.0907, 0.5259], ["O", 0.9024, 0.7585, 0.0184], ["Sr", 0.5125, 0.2053, 0.6996], ["O", 0.39, 0.6042, 0.2469], ["N", 0.2793, 0.9093, 0.8469], ["N", 0.9808, 0.2128, 0.9388], ["O", 0.7382, 0.2014, 0.2282], ["O", 0.5277, 0.8743, 0.5521], ["Sr", 0.6078, 0.1673, 0.3841], ["O", 0.1034, 0.1137, 0.1545], ["Sr", 0.8926, 0.1658, 0.7019], ["Ta", 0.7816, 0.9262, 0.3486], ["O", 0.3667, 0.28, 0.3593], ["N", 0.1642, 0.709, 0.0338], ["Sr", 0.3477, 0.2095, 0.1665], ["O", 0.0607, 0.265, 0.6027], ["N", 0.5083, 0.0288, 0.8363], ["Sr", 0.4148, 0.7977, 0.6998], ["O", 0.7493, 0.0356, 0.4553], ["O", 0.5662, 0.1633, 0.0808], ["N", 0.729, 0.5284, 0.5368], ["O", 0.6185, 0.2925, 0.5404], ["O", 0.65, 0.9583, 0.0212], ["O", 0.4704, 0.8355, 0.3347], ["O", 0.6015, 0.5274, 0.2658], ["Sr", 0.5303, 0.5573, 0.8496], ["Ta", 0.0373, 0.4642, 0.2295], ["Sr", 0.8641, 0.4297, 0.8931], ["Ta", 0.0088, 0.3743, 0.4973], ["O", 0.0457, 0.9664, 0.951], ["N", 0.8746, 0.0435, 0.1141], ["O", 0.7394, 0.7919, 0.4127], ["O", 0.4756, 0.7559, 0.8992], ["N", 0.861, 0.3122, 0.4611], ["N", 0.9799, 0.3175, 0.1796], ["O", 0.3091, 0.169, 0.8083], ["O", 0.3606, 0.7869, 0.1023], ["N", 0.4696, 0.3828, 0.1111], ["Sr", 0.7709, 0.4145, 0.2139], ["Sr", 0.2903, 0.4668, 0.371], ["Sr", 0.304, 0.4142, 0.9225], ["Ta", 0.3223, 0.1632, 0.4486], ["N", 0.936, 0.9313, 0.3404], ["O", 0.2079, 0.3129, 0.0623], ["O", 0.6926, 0.0914, 0.7215], ["O", 0.7379, 0.5809, 0.8088], ["N", 0.9768, 0.5196, 0.0781], ["O", 0.3365, 0.632, 0.4806], ["Sr", 0.5493, 0.6644, 0.4158], ["Sr", 0.7055, 0.9125, 0.6095], ["O", 0.3692, 0.5817, 0.0225], ["Sr", 0.0862, 0.9487, 0.5217], ["Ta", 0.4987, 0.5357, 0.1471], ["Ta", 0.3275, 0.7147, 0.9363], ["Ta", 0.5732, 0.3103, 0.0093], ["O", 0.9938, 0.6113, 0.8503], ["O", 0.2989, 0.2457, 0.5896], ["O", 0.1811, 0.1104, 0.428], ["O", 0.7509, 0.1315, 0.9527]]}, "structure_after_r2scan": {"lattice_angstrom": [[11.836, 0.136, -0.261], [0.136, 12.22, 0.071], [-0.261, 0.071, 12.004]], "sites_fractional": [["Sr", 0.9084, 0.6652, 0.4534], ["Sr", 0.4782, 0.9289, 0.1615], ["O", 0.3551, 0.0492, 0.0429], ["Ta", 0.7213, 0.0886, 0.1157], ["Ta", 0.2607, 0.6821, 0.1764], ["N", 0.1978, 0.7744, 0.2812], ["O", 0.807, 0.3425, 0.6968], ["Ta", 0.2358, 0.7452, 0.4404], ["O", 0.398, 0.0526, 0.3277], ["O", 0.56, 0.6673, 0.6671], ["Sr", 0.6783, 0.7574, 0.9978], ["N", 0.1028, 0.0767, 0.7172], ["O", 0.1627, 0.3474, 0.7685], ["Ta", 0.7101, 0.6261, 0.6694], ["Ta", 0.1186, 0.9509, 0.8125], ["Sr", 0.8875, 0.7998, 0.8177], ["Ta", 0.7398, 0.3796, 0.5581], ["Ta", 0.1816, 0.2202, 0.6955], ["O", 0.9977, 0.5104, 0.5703], ["N", 0.1007, 0.7377, 0.5079], ["Sr", 0.9997, 0.1706, 0.3207], ["O", 0.6848, 0.8623, 0.8126], ["O", 0.8136, 0.7349, 0.6414], ["O", 0.0598, 0.8406, 0.7273], ["N", 0.4988, 0.3429, 0.8676], ["Ta", 0.071, 0.2452, 0.0727], ["O", 0.1756, 0.5416, 0.2224], ["N", 0.3003, 0.632, 0.8126], ["Sr", 0.1224, 0.6285, 0.6902], ["O", 0.8619, 0.0017, 0.8162], ["Ta", 0.0162, 0.6478, 0.998], ["Ta", 0.9109, 0.0792, 0.9518], ["N", 0.0917, 0.382, 0.3744], ["Sr", 0.0666, 0.9215, 0.1619], ["Ta", 0.4348, 0.9299, 0.4483], ["O", 0.7176, 0.3693, 0.014], ["O", 0.6863, 0.9893, 0.2426], ["O", 0.9155, 0.5343, 0.2967], ["N", 0.3, 0.8797, 0.5081], ["Ta", 0.3559, 0.0396, 0.8907], ["Ta", 0.6605, 0.0081, 0.8567], ["O", 0.6, 0.5901, 0.0531], ["O", 0.4531, 0.0863, 0.5244], ["O", 0.8994, 0.7526, 0.0176], ["Sr", 0.5019, 0.2063, 0.6996], ["O", 0.3905, 0.5936, 0.2529], ["N", 0.2744, 0.9068, 0.8516], ["N", 0.9796, 0.2161, 0.9336], ["O", 0.7299, 0.2017, 0.2232], ["O", 0.5378, 0.8787, 0.5589], ["Sr", 0.6172, 0.1717, 0.3888], ["O", 0.1233, 0.124, 0.157], ["Sr", 0.8751, 0.1554, 0.6746], ["Ta", 0.8066, 0.9541, 0.359], ["O", 0.3624, 0.2734, 0.3543], ["N", 0.1665, 0.7073, 0.0321], ["Sr", 0.3522, 0.2079, 0.159], ["O", 0.0506, 0.2563, 0.5883], ["N", 0.4983, 0.0188, 0.8333], ["Sr", 0.4341, 0.8194, 0.7175], ["O", 0.7783, 0.0542, 0.4755], ["O", 0.5653, 0.1596, 0.0654], ["N", 0.7143, 0.5353, 0.5412], ["O", 0.6086, 0.299, 0.539], ["O", 0.6558, 0.9559, 0.0228], ["O", 0.48, 0.8314, 0.341], ["O", 0.6025, 0.5196, 0.2758], ["Sr", 0.5264, 0.5543, 0.8546], ["Ta", 0.0322, 0.4673, 0.2243], ["Sr", 0.8669, 0.4206, 0.8909], ["Ta", 0.9984, 0.3791, 0.4962], ["O", 0.0451, 0.9706, 0.9501], ["N", 0.8818, 0.0538, 0.1057], ["O", 0.7747, 0.8217, 0.4232], ["O", 0.4765, 0.7533, 0.9119], ["N", 0.8453, 0.3296, 0.4504], ["N", 0.9815, 0.3201, 0.1749], ["O", 0.302, 0.1672, 0.81], ["O", 0.3648, 0.7789, 0.1115], ["N", 0.4808, 0.378, 0.1132], ["Sr", 0.7659, 0.4039, 0.2159], ["Sr", 0.2873, 0.4582, 0.3773], ["Sr", 0.2941, 0.4206, 0.9144], ["Ta", 0.3238, 0.1568, 0.4426], ["N", 0.96, 0.9617, 0.3412], ["O", 0.2057, 0.3166, 0.0539], ["O", 0.6767, 0.0875, 0.7198], ["O", 0.7329, 0.5725, 0.8148], ["N", 0.9828, 0.5164, 0.069], ["O", 0.3296, 0.622, 0.4809], ["Sr", 0.5329, 0.6474, 0.4203], ["Sr", 0.7191, 0.9144, 0.6098], ["O", 0.3698, 0.5789, 0.0285], ["Sr", 0.0908, 0.9474, 0.523], ["Ta", 0.5001, 0.5287, 0.1502], ["Ta", 0.3249, 0.7128, 0.9399], ["Ta", 0.5746, 0.3076, 0.0041], ["O", 0.994, 0.617, 0.8471], ["O", 0.2956, 0.2349, 0.5859], ["O", 0.1798, 0.106, 0.4238], ["O", 0.7443, 0.1291, 0.9445]]}, "run_times": ["r²SCAN and HSE06 on the channel's crystal in our DFT code (8 atoms): 8 s on 16 vCPUs (Intel Xeon).", "melt, quench and vibrations of the glass with PET-MAD, 6 runs (101 atoms): 1,736 to 1,939 s each on 4 vCPUs (AMD EPYC).", "r²SCAN relaxation of the glass in our DFT code, 6 runs (101 atoms): 140 to 644 s each on 16 vCPUs (AMD EPYC, Intel Xeon).", "levels of the glass in our DFT code, once with HSE06 and twice with dielectric-dependent PBE0, 6 runs (101 atoms): 223 to 635 s each on 16 vCPUs (AMD EPYC, Intel Xeon).", "melt and quench of the insulator on the channel with PET-MAD, 10 runs (274 atoms): 1,279 to 1,775 s each on 16 vCPUs (AMD EPYC).", "r²SCAN relaxation of the stack in our DFT code, 10 runs (370 atoms): 214 to 928 s each on 16 vCPUs (AMD EPYC, Intel Xeon)."]}